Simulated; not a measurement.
{"formula": "Hf2RuGe2", "space_group": "P4/mbm", "property": "relaxed structure and formation energy", "method": {"name": "r²SCAN", "program": "dft", "known_error": "On alloys and other crystals with few anions or none in our tests, it missed measured formation enthalpies by 0.05 eV per atom and volumes by 1.5% on average. Its competing phases and elements may have used any of our builds. Put on one zero, their energies agreed within 0.13 meV per atom in nine of ten, but about one magnetic run in fifty ended in another state."}, "notes": ["A learned potential took the relaxation's first steps, and DFT finished it. No distortion of lower symmetry was looked for, except any that an order of spins or orbitals brings, so the crystal may be unstable against one.", "The values with spin–orbit coupling rest on a further run, with no atom moved. All the others leave it out.", "The hull is built from a list of measured and predicted phases of these elements, in the same method. Most of those were relaxed by a learned potential and then loosely by DFT, which in a few left the potential's cell as it was.", "In our tests the cohesive energies of 22 transition metals missed by 0.4 eV per atom on average, and a compound carries its elements' errors in proportion.", "The states at the Fermi level are averaged over about 0.1 eV.", "The formation energy is relative to hcp Hf, hcp Ru and diamond Ge.", "Our list of phases has no other structure of this formula, so none was compared."], "structure": {"cell": {"a": 6.419, "c": 4.129}, "sites": [["Hf", "4g", 0.1727, 0.6727, 0], ["Ru", "2b", 0, 0, 0.5], ["Ge", "4h", 0.3622, 0.8622, 0.5]], "relaxed_in": "r²SCAN", "before_relaxation": {"source": "a calculated one from the Alexandria database", "space_group": "P4/mbm", "cell": {"a": 6.468, "c": 4.136}, "sites": [["Hf", "4g", 0.1724, 0.6724, 0], ["Ru", "2b", 0, 0, 0.5], ["Ge", "4h", 0.3619, 0.8619, 0.5]]}}, "values": {"formation_energy_eV_per_atom": -0.728, "energy_above_hull_meV_per_atom": 38, "cohesive_energy_eV_per_atom": 6.08, "band_gap_eV": 0.0, "states_at_fermi_level_per_eV_per_atom": 0.28, "unenhanced_sommerfeld_coefficient_mJ_per_K2_per_mol_of_atoms": 0.65, "density_g_per_cm3": 11.78, "volume_Å3_per_atom": 17.01, "magnetic_order": "none", "formation_energy_with_spin_orbit_eV_per_atom": -0.729, "band_gap_with_spin_orbit_eV": 0.0, "states_at_fermi_level_with_spin_orbit_per_eV_per_atom": 0.27, "dimensions_of_bonding": 3, "is_polar": false, "nearest_neighbours_Å": {"Ru–Ge": 2.49, "Hf–Ge": 2.69}, "neighbours": {"Hf": "6 Ge (2 at 2.69 and 4 at 2.88 Å), 5 Hf (1 at 3.14 and 4 at 3.36 Å) and 4 Ru at 3.15 Å", "Ru": "4 Ge at 2.49 Å and 8 Hf at 3.15 Å [cuboctahedron]", "Ge": "2 Ru at 2.49 Å, 1 Ge at 2.50 Å and 6 Hf (2 at 2.69 and 4 at 2.88 Å)"}, "lowest_mixture_of_other_formulas": [{"formula": "HfRuGe", "space_group": "Ima2", "share_of_atoms": 0.6, "formation_energy_eV_per_atom": -0.815, "structure_is_by_analogy": true}, {"formula": "Hf5Ge4", "space_group": "Pnma", "share_of_atoms": 0.3, "formation_energy_eV_per_atom": -0.763, "structure_is_from": "the Materials Project"}, {"formula": "HfGe2", "space_group": "Cmcm", "share_of_atoms": 0.1, "formation_energy_eV_per_atom": -0.479, "structure_is_from": "the Materials Project"}], "energy_above_that_mixture_meV_per_atom": 38}, "notes_on_the_results": {"notes": ["No lower state came from starting with parallel or opposed spins.", "Its electrons could fill whole bands, but these overlap the next by at least 0.75 eV."]}, "run_times": {"relaxation_and_ground_state": ["The learned potential PET-MAD, first guess at the structure, which DFT may not use (10 atoms): 11 s on 4 vCPUs (AMD EPYC).", "r²SCAN single point, 10 runs: from 16 s (10 atoms, 180 k-points, light settings) to 71 s (20 atoms, 96 k-points, spin-polarised, light settings) on 4 vCPUs (Intel Xeon), summing to 5.9 min.", "r²SCAN single point, 2 runs (20 atoms, spin-polarised, light settings): 12 s (90 k-points) and 20 s (96 k-points) on 16 vCPUs (Intel Xeon).", "r²SCAN relaxation (10 atoms, 216 k-points, 4 steps): 36 s on 4 vCPUs (Intel Xeon).", "r²SCAN single point with band energies (10 atoms, 250 k-points, bands at 139 k-points): 16 s on 16 vCPUs (Intel Xeon).", "r²SCAN single point with density of states (10 atoms, 175 k-points, 1,400-point k-mesh for the density of states): 17 s on 16 vCPUs (Intel Xeon).", "r²SCAN+SOC single point with density of states (10 atoms, 175 k-points, 1,400-point k-mesh for the density of states): 49 s on 16 vCPUs (Intel Xeon).", "Together these used 57 vCPU-minutes."]}}